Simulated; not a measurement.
{"formula": "Mg2Cu", "space_group": "Fddd", "property": "relaxed structure and ground state", "method": {"name": "r²SCAN", "program": "VASP 6.6.1", "in_general": "The crystal is relaxed with density functional theory in VASP, a plane-wave PAW code, using r²SCAN, a meta-GGA functional, with spin. DFT starts from a learned potential's guess (PET-MAD or PET-OMat) where that lies near the starting structure, and from the starting structure too where the guess goes far. A few collinear magnetic orders are tried wherever a moment survives, and the relaxation keeps the starting symmetry unless such an order lowers it. All this is at 0 K, for perfectly ordered crystals, without zero-point energy, spin–orbit coupling, a Hubbard U or long-range dispersion forces. VASP gives the energies, forces and stresses, and our own optimiser moves the atoms and the cell, with the stress corrected for the finite cutoff."}, "values": {"volume_Å3_per_atom": 17.65, "density_g_per_cm3": 3.52, "formation_energy_eV_per_atom": -0.098, "cohesive_energy_eV_per_atom": 2.54, "band_gap_eV": 0.0, "magnetic_order": "none"}, "structure": {"origin_choice": 2, "cell": {"a": 5.219, "b": 8.943, "c": 18.151}, "sites": [["Mg", "16f", 0.125, 0.291, 0.125], ["Mg", "16g", 0.125, 0.125, 0.5413], ["Cu", "16g", 0.125, 0.125, 0.2517]], "relaxed_in": "r²SCAN", "starting_structure": "a measured one from the Crystallography Open Database", "before_relaxation": {"space_group": "Fddd", "origin_choice": 2, "cell": {"a": 5.284, "b": 9.07, "c": 18.25}, "sites": [["Mg", "16f", 0.125, 0.286, 0.125], ["Mg", "16g", 0.125, 0.125, 0.536], ["Cu", "16g", 0.125, 0.125, 0.253]]}}, "measured": ["Measured at an unlisted temperature: a = 5.284 Å, b = 9.070 Å and c = 18.250 Å (Zeitschrift für Metallkunde 42, 321, 1951; COD 1525235). The relaxed volume is 3.1% smaller. In the measured cell, the relaxed fractional coordinates put every atom within 0.10 Å of its measured place."], "notes_on_the_results": {"notes": ["Relaxed Mg₂Cu: space group Fddd, 12 atoms in the primitive cell, 17.65 Å³ per atom, 3.52 g/cm³", "Neighbours: Mg1 has 4 Cu (2 at 2.70 and 2 at 2.74 Å) and 11 Mg at 2.97 to 3.37 Å. Mg2 has 4 Cu (2 at 2.69 and 2 at 2.72 Å) and 11 Mg at 2.99 to 3.37 Å. Cu has 2 Cu at 2.59 Å and 8 Mg at 2.69 to 2.74 Å.", "Formation energy: −0.098 eV per atom, from hcp Mg (space group P6_3/mmc) and fcc Cu (space group Fm-3m).", "Cohesive energy: 2.54 eV per atom, from free atoms. The elements' own are Mg 1.71, Cu 3.89.", "Magnetism: no moments. No lower state came from starting with parallel spins.", "Band gap (r²SCAN): none, so it is a metal. Its electrons could fill whole bands, but these overlap the next by at least 1.42 eV. The density of states at the Fermi level, averaged over about 0.1 eV, is 0.28 per eV per atom."]}, "run_times": {"this_calculation": ["VASP, r²SCAN single point, 2 runs (12 atoms, light settings): 2.1 min (135 k-points) and 2.4 min (20 k-points, spin-polarised) on 4 vCPUs (AMD EPYC).", "VASP, r²SCAN single point, 2 runs (12 atoms): 2.1 min (135 k-points, spin-polarised, light settings) and 2.3 min (256 k-points) on 16 vCPUs (AMD EPYC).", "The learned potential PET-OMat, finite-difference Hessian to precondition DFT's relaxation, 2 runs (12 atoms): 9 to 10 s each on 4 vCPUs (AMD EPYC).", "VASP, r²SCAN relaxation, 2 runs (12 atoms, 3 steps): 3.2 min (96 k-points) and 3.3 min (256 k-points) on 16 vCPUs (AMD EPYC).", "VASP, r²SCAN single point with band energies (12 atoms, 256 k-points, bands at 97 k-points): 3.6 min on 16 vCPUs (AMD EPYC).", "Together these used 4.2 vCPU-hours."]}}